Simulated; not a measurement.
{"step": "Co(EtCp)2* → Co(cyclo[C(CHCH3)CHCHCHCH])(EtCp)* + H*", "abbreviations": {"EtCp": "ethylcyclopentadienyl, C7H9"}, "face": "CoSi₂(110)", "about": "Part of a network of reactions for the thermal atomic layer deposition of CoSi2 on itself. The slab was cut from the crystal at rev-vdW-DF2's lattice (a = 5.349 Å), and is 7.6 Å thick, with its lowest 60% of atoms held and Co and Si outermost. In rev-vdW-DF2 its surface energy is 16% above that of the lowest face that was tried, (111), at chemical potentials midway between those of the film's equilibria with its two neighbouring solids. In rev-vdW-DF2's tests of this slab with Cl, CO and an adatom, a finer k-mesh than the energies' moved an energy of adsorption by up to 0.03 eV (1.8%), a wider cell (where the site was the same) by 0.02 eV (1.3%), and more held layers by 0.03 eV (1.8%), where the percentages are of those energies' mean size.", "method": "Plane-wave PAW DFT in our DFT code. rev-vdW-DF2 made the structures and vibrations, from starts that learned potentials proposed, and r²SCAN+rVV10, optB88-vdW and RPBE are single points on those structures. optB88-vdW is close kin to rev-vdW-DF2, so their agreement shows little, and RPBE has no dispersion, so it binds large fragments too weakly. A star marks what is adsorbed. Each fragment is alone in its cell on a clean face, where a film that grows is crowded and rough. Energies are electronic, with no zero-point energy unless they say so. The slab is Co40Si80, with its lowest 72 atoms held, in a cell of 1.62 nm² by 30 Å, with a dipole correction. Its k-mesh is 2×2 shifted for structures and 2×2 shifted for energies, which are extrapolated from a Gaussian smearing of 0.2 eV. Each energy had a search for lower electronic states. rev-vdW-DF2's also tested for a magnet, and the other methods have spin only where it found one. Wavenumbers are with the slab held still, so by the reduced mass the stretch of a bond to one of its atoms is too low, by up to about half where that atom is much the lighter. Reactants and products are each at their lowest found, and apart, from runs that aren't among those timed here. For a metal complex that any cycle doses, a whole silane, H2, O2, O3 and N2O, that is only among the forms in which it lands from the gas. Free molecules and solids were relaxed in rev-vdW-DF2 too, in cells and meshes of their own, and each method has one cutoff for them and the slab. Atoms count as bonded within 1.22 times the sum of their covalent radii plus 0.1 Å, and hollows of different stacking aren't told apart.", "search": "The learned potential PET-MAD began 18 scans and 40 guesses with the bonds half made, and refined the lowest, which it also tried at 24 other places. Another learned potential climbed from 32 copies of the lowest tops. DFT tried 4 of the lowest paths, and a lower one may exist. Moves between sites and conformers are taken to be faster than the step. One calculator jumped between all these structures, which is the likely cause of any warning on its trajectory's energy.", "known_errors": ["Against 15 barriers of small molecules on Ru, Rh, Ir and NiAl, derived from measurements (three are those of functionals that match molecular beams, one of them RPBE), the mean absolute error was 0.41 eV (46% of the mean size) in rev-vdW-DF2, 0.50 (55%) in r²SCAN+rVV10, 0.35 (39%) in optB88-vdW and 0.16 (18%) in RPBE. On average rev-vdW-DF2 put the 7 from the gas 0.56 eV (77%) too low, the 5 splittings on the surface 0.29 eV (31%) too low and the 3 recombinations 0.28 eV (22%) too high. In rev-vdW-DF2, 29 differences between them of over 0.2 eV (0.87 on average) were 58% off, and 86% had the right sign. So rev-vdW-DF2 missed our pass mark (0.2 eV and 25%, with differences under 50% off and 85% right in sign). RPBE met it. Trends between faces are barely tested. No measured case had a halogen, a precursor or a large ligand, or was on Mo or a silicide.", "In all 26 whole reactions that were checked against tabulated enthalpies (of metal halides, carbonyls and RuO₄), all four methods put the way from the gaseous precursor to the film too far uphill, by a mean 1.6 to 1.9 eV a molecule (47% to 57% of the mean size). Their spread doesn't show this error, and how it's shared among the steps is unknown.", "A random 162 steps were searched again on PET-MAD alone, about three times as hard and from another seed. In rev-vdW-DF2 its top was over 0.1 eV lower (about 14% of a typical barrier) in 24, and that much higher in 11. Only 10 of the lower ones were converged saddles that lead to the products, and those were at most 0.5 eV lower.", "As a test of the program alone, VASP made r²SCAN+rVV10 single points on the same structures for 1099 steps of smaller fragments without spin. Its barriers differed from our DFT code's by a mean 0.004 eV (0.6% of their mean size), and by at most 0.03."], "outcome": "The top is a saddle that was converged on DFT's forces, with a negative curvature along its mode. DFT relaxations from its two sides gave the structures before and after it. Those could stop at 0.05 eV/Å, so either may be a shelf and no true minimum.", "top_above_the_reactants_eV": {"rev-vdW-DF2": 0.92, "r²SCAN+rVV10": 0.92, "optB88-vdW": 1.03, "RPBE": 1.11, "range": "0.19 eV, 19% of their mean size (0.11 eV without RPBE)"}, "top_above_the_free_molecule_eV": {"rev-vdW-DF2": -0.83, "r²SCAN+rVV10": -0.82, "optB88-vdW": -0.86, "RPBE": 0.65, "range": "1.51 eV, 191% of their mean size (0.04 eV without RPBE)", "signs": "differ, but only by RPBE's"}, "reaction_energy_eV": {"rev-vdW-DF2": 0.11, "r²SCAN+rVV10": -0.15, "optB88-vdW": 0.26, "RPBE": 1.45, "range": "1.60 eV, 325% of their mean size (0.41 eV without RPBE)", "signs": "differ"}, "rates": {"about": "By transition-state theory, at kT/h over the highest in free energy of the top and the two sides, with no tunnelling, diffusion or count of equivalent paths. Where two fragments meet, a constant is per site, and is to be multiplied by both coverages. The adsorbate's atoms vibrate harmonically on a rigid slab, with imaginary modes and those under 50 cm⁻¹ raised to that, which understates the entropy of what is loosely bound.", "°C": [200, 300, 400], "forward": {"rev-vdW-DF2_zero_point_change_to_the_top_eV": -0.15, "rev-vdW-DF2_prefactor_over_the_top_at_300_°C_per_s": "1.4e+12", "log10_rate_constant_per_s": {"rev-vdW-DF2": [3.9, 5.4, 6.4], "r²SCAN+rVV10": [3.9, 5.4, 6.4], "optB88-vdW": [2.7, 4.4, 5.6], "RPBE": [-2.8, -0.4, 1.3], "range": [6.7, 5.8, 5.1], "range_without_RPBE": [1.2, 1.0, 0.8]}}, "backward": {"rev-vdW-DF2_zero_point_change_to_the_top_eV": 0.04, "rev-vdW-DF2_prefactor_over_the_top_at_300_°C_per_s": "4.0e+14", "log10_rate_constant_per_s": {"rev-vdW-DF2": [5.4, 7.1, 8.3], "r²SCAN+rVV10": [2.7, 4.9, 6.4], "optB88-vdW": [5.9, 7.5, 8.6], "RPBE": [13.0, 13.1, 13.1], "range": [10.3, 8.2, 6.7], "range_without_RPBE": [3.2, 2.6, 2.2]}}, "from_the_gas": {"about": "Of an ideal gas that is trapped at every collision, and then either leaves or takes this step, on 15 sites a nm².", "collisions_per_site_and_s_at_10_Pa": [5200.0, 4700.0, 4300.0], "log10_chance_per_collision": {"rev-vdW-DF2": [0.0, -0.1, -0.4], "r²SCAN+rVV10": [0.0, -0.1, -0.5], "optB88-vdW": [0.0, 0.0, -0.3], "RPBE": [-18.1, -16.3, -15.0], "range": [18.1, 16.3, 14.7], "range_without_RPBE": [0.0, 0.1, 0.2]}}}, "in_rev-vdW-DF2": {"apart": {"Co(EtCp)2*": "no bond to the slab", "Co(cyclo[C(CHCH3)CHCHCHCH])(EtCp)*": "Co to 2 Si; C to 1 Co (×2); C to 1 Si (×2)", "H*": "H to 1 Co and 1 Si"}, "along_the_path": {"before": {"eV_against_the_top_on_the_structures_mesh": -0.78, "parting_C6–H7_Å": 1.11, "bonded": "no bond to the slab"}, "top": {"eV_against_the_top_on_the_structures_mesh": 0.0, "parting_C6–H7_Å": 1.57, "bonded": "C to 1 Co; H to 1 Co"}, "after": {"eV_against_the_top_on_the_structures_mesh": -0.3, "parting_C6–H7_Å": 2.33, "bonded": "C to 1 Co; H to 1 Co and 1 Si"}}, "at_the_top": {"bonds_to_the_slab_Å": {"C6–Co(s)": [2.33], "H7–Co(s)": [1.55]}, "own_bonds_Å": {"C2–C6": 1.52, "Co1–C9": 2.2, "C6–C9": 1.45, "Co1–C10": 2.05, "C9–C10": 1.45, "Co1–C12": 2.01, "C10–C12": 1.43, "Co1–C14": 2.01, "C12–C14": 1.43, "Co1–C16": 2.04, "C9–C16": 1.44, "C14–C16": 1.43, "C18–C22": 1.53, "Co1–C25": 2.07, "C22–C25": 1.5, "Co1–C26": 2.06, "C25–C26": 1.43, "Co1–C28": 2.03, "C26–C28": 1.43, "Co1–C30": 2.05, "C28–C30": 1.43, "Co1–C32": 2.05, "C25–C32": 1.44, "C30–C32": 1.43}, "bader_charge_e": 0.18, "bader_charges_e": {"Co1": 0.68, "C2": 0.03, "C6": -0.08, "C9": -0.05, "C10": -0.12, "C12": -0.09, "C14": -0.1, "C16": -0.11, "C18": 0.04, "C22": 0.07, "C25": -0.08, "C26": -0.1, "C28": -0.11, "C30": -0.1, "C32": -0.11}, "work_function_eV": {"clean": 5.1, "with_it": 3.46}, "d_band_centre_of_the_bonded_atoms_when_clean_eV": -1.16, "largest_move_of_a_slab_atom_Å": 0.24, "wavenumbers_cm-1": "827i 22 25 36 42 66 70 81 90 125 175 192 206 219 222 234 263 303 332 356 378 407 424 435 457 486 554 566 575 585 591 628 643 766 805 808 815 822 832 840 860 864 884 891 893 894 950 968 1002 1012 1015 1033 1034 1040 1042 1047 1052 1059 1089 1188 1198 1220 1237 1252 1294 1302 1341 1352 1356 1358 1368 1371 1386 1391 1424 1426 1434 1446 1453 1454 1463 1770 2910 2921 2954 2961 2975 2988 3003 3019 3028 3122 3127 3130 3135 3136 3143 3143 3151", "structure_Å": "Co1 0.00 0.00 4.65; C2 -3.40 -0.67 3.19; H3 -3.26 -0.66 4.28; H4 -4.46 -0.47 2.97; H5 -3.19 -1.68 2.82; C6 -2.50 0.37 2.54; H7 -3.38 0.43 1.24; H8 -2.80 1.40 2.79; C9 -1.08 0.18 2.74; C10 -0.11 1.22 3.01; H11 -0.33 2.29 3.03; C12 1.19 0.64 3.16; H13 2.12 1.17 3.29; C14 1.02 -0.79 3.11; H15 1.81 -1.53 3.21; C16 -0.37 -1.06 2.95; H17 -0.81 -2.05 2.89; C18 0.60 -3.57 5.62; H19 -0.43 -3.79 5.92; H20 0.59 -3.34 4.55; H21 1.19 -4.48 5.77; C22 1.19 -2.41 6.43; H23 1.22 -2.70 7.50; H24 2.23 -2.23 6.13; C25 0.43 -1.12 6.34; C26 1.00 0.19 6.44; H27 2.06 0.42 6.54; C28 -0.05 1.16 6.33; H29 0.06 2.24 6.33; C30 -1.29 0.44 6.18; H31 -2.27 0.89 6.06; C32 -0.99 -0.95 6.18; H33 -1.71 -1.75 6.04; Co(s) -2.19 0.31 0.23"}}, "notes": ["Co(EtCp)2* is taken as it lands from the gas, with no full bond from its Co to the slab. A form with one may be much lower, and may be the one in which it lands on another face.", "Whatever has over nine atoms other than H is in a wider cell than the rest. Each energy is taken against its own cell's clean slab.", "In RPBE the top lies below the reactants or the products, so the barrier is only the rise to the higher of those."], "run_times": ["a search for a fragment's poses with the learned potential PET-MAD (153 atoms): 2,280 s on 16 vCPUs (Intel Xeon).", "a search for a step's saddles with the learned potential PET-MAD (153 atoms): 1,063 s on 16 vCPUs (Intel Xeon).", "rev-vdW-DF2 search for a saddle and its ends in our DFT code, with the learned potential PET-MAD choosing the steps, 2 runs (153 atoms): 1,037 to 2,358 s each on 16 vCPUs (AMD EPYC).", "rev-vdW-DF2 relaxation of a slab in our DFT code (120 atoms): 55 s on 16 vCPUs (AMD EPYC).", "rev-vdW-DF2 single point on a slab in our DFT code, with a search for lower electronic states, 3 runs (120 to 153 atoms): 47 to 652 s each on 16 vCPUs (AMD EPYC, Intel Xeon).", "r²SCAN+rVV10 single point on a slab in our DFT code, with a search for lower electronic states, 2 runs (120 to 153 atoms): 257 to 326 s each on 16 vCPUs (AMD EPYC, Intel Xeon).", "optB88-vdW single point on a slab in our DFT code, with a search for lower electronic states, 2 runs (120 to 153 atoms): 84 to 238 s each on 16 vCPUs (AMD EPYC, Intel Xeon).", "RPBE single point on a slab in our DFT code, with a search for lower electronic states, 2 runs (120 to 153 atoms): 39 to 59 s each on 16 vCPUs (AMD EPYC).", "searches for saddles and their ends with a learned potential, and not DFT (153 atoms): 37 s on one shared H100.", "rev-vdW-DF2 force constants of an adsorbate by finite differences in our DFT code, 6 runs (153 atoms): 1,009 to 4,087 s each on 16 vCPUs (AMD EPYC, Intel Xeon)."]}